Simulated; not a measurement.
{"fragment": "COOH", "formula": "CHO2", "covered_by": "Cl*, 6 in the cell, or 6.0 a nm²", "face": "Rh(111)", "about": "Part of a network of reactions for the thermal atomic layer deposition of Rh on itself. The slab was cut from the crystal at rev-vdW-DF2's lattice (a = 3.811 Å), and is 6.6 Å thick, with its lowest 50% of atoms held. In rev-vdW-DF2's tests of this slab with Cl, CO and an adatom, a finer k-mesh than the energies' moved an energy of adsorption by up to 0.01 eV (0.6%), a wider cell (where the site was the same) by 0.04 eV (2.1%), and more held layers by 0.06 eV (3.0%), where the percentages are of those energies' mean size. The clean slab has no moment in rev-vdW-DF2, but r²SCAN+rVV10 has a magnetic state that is 3 meV an atom lower, which isn't used.", "method": "Plane-wave PAW DFT in our DFT code. rev-vdW-DF2 made the structures and vibrations, from starts that learned potentials proposed, and r²SCAN+rVV10, optB88-vdW and RPBE are single points on those structures. optB88-vdW is close kin to rev-vdW-DF2, so their agreement shows little. RPBE has no dispersion, so it binds large fragments too weakly, to the slab and to each other. A star marks what is adsorbed. Energies are electronic, with no zero-point energy unless they say so. PET-MAD ran with D3 dispersion. The slab is Rh64, with its lowest 32 atoms held, in a cell of 1.01 nm² by 22.5 Å, with a dipole correction. Its k-mesh is 2×2 shifted for structures and 3×3 shifted for energies, which are extrapolated from a Gaussian smearing of 0.2 eV. Each energy had a search for lower electronic states. rev-vdW-DF2's also tested for a magnet, and the other methods have spin only where it found one. In a bond or a structure the slab's atoms are marked (s) and the layer's (l), and z is from the slab's highest atom under the layer alone. Atoms count as bonded within 1.22 times the sum of their covalent radii plus 0.1 Å, and hollows of different stacking aren't told apart. Wavenumbers are with the slab held still, so by the reduced mass the stretch of a bond to one of its atoms is too low, by up to about half where that atom is much the lighter. The layer is held still too, so the stretch of a heavy atom's bond to one of its light atoms can be several times too low. The layer's copies are spectators, and whatever the equation names is added to them. Every structure has that same count, which stay whole on the slab but are arranged anew, and its energy is taken against the layer alone, as its own search arranged it, which needn't be the lowest way. What is added can squeeze the spectators into the rest of a small cell, which can cost more than on a wide face at this coverage. Only a metal atom that is added, bare or in a complex, may bond to spectators, and not if one of its ligands is their like. Any other bond to one counts as another species, and so as another step. Whether such a layer would form, or last at a process's temperature, isn't tested here.", "the_layer_alone_in_rev-vdW-DF2": {"copies_by_their_bonds": {"Cl to 3 Rh": 4, "Cl to 2 Rh": 2}}, "known_errors": ["Against 9 binding energies of H, O and small molecules on Ru, Rh and Ir, derived from measurements, the mean absolute error was 0.33 eV (29% of the mean size) in rev-vdW-DF2, 0.49 (43%) in r²SCAN+rVV10, 0.33 (29%) in optB88-vdW and 0.29 (25%) in RPBE. In rev-vdW-DF2, all of them were too strong. RPBE's error is mostly that of NH₃ and two alkanes, which it binds too weakly or not at all. In rev-vdW-DF2, 7 differences between them of over 0.2 eV (0.61 on average) were 25% off, and 100% had the right sign. So rev-vdW-DF2 missed our pass mark (0.2 eV and 25%, with differences under 50% off and 85% right in sign). Trends between faces are barely tested. No measured case had a halogen, a precursor or a large ligand, or was on Mo or a compound.", "That check is of clean faces. Among spectators only two values were checked, water's binding among O on Ru and CO's barrier to burning among O on Rh (with 0.44 of a layer, against the measured 0.5), and the mean absolute error was 0.18 eV (20% of the mean size) in rev-vdW-DF2, 0.33 (37%) in r²SCAN+rVV10, 0.18 (21%) in optB88-vdW and 0.27 (30%) in RPBE. These are too few for a pass.", "A lower arrangement may exist. A fragment that is no step's reactant has seldom had such a start.", "Of 161 random states and tops on covered faces, a search twice as long from another seed found one lower by over 0.1 eV for 29 (18%), by 1.12 eV at most, and only a higher one for 25. It found one for 1 of the 2 that had none.", "In 14 random cases with no spin in the narrower cells, VASP's r²SCAN+rVV10 gave the saddles' heights over their two ends within 0.008 eV of this program's on average (1.0% of their mean size), and 0.04 eV at worst."], "search": "The learned potential PET-MAD relaxed 72 starts, and then 32 changes to the lowest. Some were set aside, as it bonded to a spectator (19 starts). Another learned potential relaxed the lowest again. DFT relaxed 5 of the proposed structures.", "reaction": "2 H2O(g) + CH4(g) → COOH* + 3.5 H2(g)", "its_energy_eV": {"covered": {"rev-vdW-DF2": 1.32, "r²SCAN+rVV10": 1.42, "optB88-vdW": 1.2, "RPBE": 2.31, "range": "1.11 eV, 71% of their mean size (0.22 eV without RPBE)", "signs": "agree"}, "clean": {"rev-vdW-DF2": 1.16, "r²SCAN+rVV10": 1.21, "optB88-vdW": 1.09, "RPBE": 2.01}}, "rise_from_the_clean_face_eV": {"rev-vdW-DF2": 0.16, "r²SCAN+rVV10": 0.21, "optB88-vdW": 0.11, "RPBE": 0.31, "range": "0.20 eV, 101% of their mean size (0.10 eV without RPBE)", "signs": "agree"}, "in_rev-vdW-DF2": {"bonded": "O to 1 Rh; C to 1 Rh", "bonded_on_the_clean_face": "O to 1 Rh; C to 1 Rh", "bonds_to_the_slab_Å": {"O1–Rh(s)": [2.09], "C2–Rh(s)": [2.0]}, "own_bonds_Å": {"O1–C2": 1.27, "C2–O3": 1.31, "O3–H4": 1.01}, "bader_charge_e": -0.2, "bader_charges_e": {"O1": -1.04, "C2": 1.34, "O3": -1.1, "H4": 0.59}, "work_function_eV": {"the_layer_alone": 5.45, "with_it": 5.78}, "wavenumbers_cm-1": "73 154 210 293 365 509 719 786 1186 1292 1448 2921", "to_the_nearest_spectators_Å": ["H4–Cl(l) 1.96", "C2–Cl(l) 3.38", "O1–Cl(l) 3.53"], "structure_Å": "O1 0.00 0.00 2.00; C2 0.61 -1.11 1.91; O3 0.87 -1.73 3.03; H4 1.41 -2.56 2.84; Rh(s) -0.21 0.52 -0.02; Rh(s) 1.08 -1.78 0.09; Cl(l) 2.62 -4.03 2.35; Cl(l) 3.87 -0.21 1.84; Cl(l) -2.92 1.98 1.82"}, "run_times": ["a search for a fragment's layers with the learned potential PET-MAD (80 atoms): 1,320 s on 16 vCPUs (AMD EPYC).", "anneals by molecular dynamics, and relaxations with a learned potential, and not DFT (70 atoms): 82 s on one shared H100.", "relaxations with a learned potential, and not DFT, 2 runs (70 to 74 atoms): 1 s each on one shared H100.", "rev-vdW-DF2 relaxation of a slab in our DFT code, 9 runs (70 to 74 atoms): 43 to 205 s each on 16 vCPUs (AMD EPYC, Intel Xeon).", "rev-vdW-DF2 single point on a slab in our DFT code, with a search for lower electronic states, 3 runs (70 to 74 atoms): 22 to 1,283 s each on 16 vCPUs (AMD EPYC).", "a search for a fragment's poses with the learned potential PET-MAD (68 atoms): 197 s on 16 vCPUs (AMD EPYC).", "a search for a fragment's poses among spectators with the learned potential PET-MAD (74 atoms): 408 s on 16 vCPUs (AMD EPYC).", "r²SCAN+rVV10 single point on a slab in our DFT code, with a search for lower electronic states, 2 runs (70 to 74 atoms): 106 to 458 s each on 16 vCPUs (AMD EPYC, Intel Xeon).", "optB88-vdW single point on a slab in our DFT code, with a search for lower electronic states, 2 runs (70 to 74 atoms): 40 to 69 s each on 16 vCPUs (AMD EPYC).", "RPBE single point on a slab in our DFT code, with a search for lower electronic states, 2 runs (70 to 74 atoms): 27 to 169 s each on 16 vCPUs (AMD EPYC, Intel Xeon).", "rev-vdW-DF2 force constants of an adsorbate by finite differences in our DFT code (74 atoms): 665 s on 16 vCPUs (AMD EPYC)."]}